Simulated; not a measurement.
{"material": "amorphous Sb₃₄Ge₁₇Se₄₉", "nominal_atomic_percent": {"Ge": 17.0, "Sb": 34.0, "Se": 49.0}, "how_its_cells_were_made": "A learned potential (a NEP) cooled 6 melts of about 100 atoms (starting temperature 1200 K) at 0.7 K/ps, under 0.3 GPa, and another, PET-MAD, annealed them. VASP, in r²SCAN+rVV10 without spin, then relaxed each glass's atoms and volume at 0 K. The melts were cooled under a load, which was chosen to bring six trial glasses near their measured densities. So fast a quench leaves more disorder than a real glass has, and the composition may really crystallise or unmix.", "cell": "Number 4 of 6. One cell's values scatter about the glass's.", "atoms_in_the_cell": {"Ge": 17, "Sb": 34, "Se": 49}, "structure": {"method": "A learned potential's quench, last relaxed in r²SCAN+rVV10 by our DFT code.", "cubic_cell_side_angstrom": 14.344, "positions_angstrom": {"Ge": [[9.97, 5.21, 3.97], [12.37, 10.04, 11.87], [2.51, 9.0, 3.01], [10.37, 3.61, 7.74], [7.14, 8.71, 14.29], [14.14, 3.5, 11.89], [10.38, 6.23, 12.25], [1.67, 1.92, 9.02], [2.89, 4.94, 10.26], [13.06, 11.51, 0.4], [11.45, 5.0, 5.99], [11.19, 1.26, 7.73], [11.66, 4.37, 0.51], [13.73, 11.45, 3.15], [11.47, 12.3, 6.12], [7.08, 4.86, 6.78], [8.05, 7.25, 12.55]], "Sb": [[4.77, 10.09, 2.01], [6.24, 0.07, 1.35], [6.05, 1.99, 13.54], [13.81, 2.69, 3.75], [6.94, 4.85, 0.84], [11.09, 13.53, 1.06], [1.82, 13.65, 5.59], [8.16, 2.65, 10.97], [11.08, 0.42, 5.11], [3.6, 3.53, 13.96], [8.16, 0.07, 4.72], [13.81, 13.57, 9.25], [11.4, 7.45, 3.17], [9.29, 5.1, 9.73], [8.46, 10.28, 5.3], [10.66, 1.35, 11.63], [4.84, 1.91, 6.12], [2.63, 10.22, 8.22], [1.67, 12.31, 12.58], [9.54, 7.65, 7.98], [4.25, 1.34, 2.94], [6.29, 11.33, 9.21], [9.65, 11.06, 1.49], [2.02, 1.68, 1.16], [7.96, 7.43, 2.08], [3.72, 7.51, 8.04], [4.51, 0.21, 11.82], [9.14, 10.65, 11.31], [7.28, 0.92, 8.84], [0.66, 8.21, 5.74], [13.77, 6.47, 9.95], [1.9, 9.36, 12.14], [5.6, 10.57, 5.68], [14.14, 6.66, 3.42]], "Se": [[3.75, 13.27, 3.84], [1.33, 10.51, 4.58], [3.99, 10.95, 10.32], [13.76, 4.42, 5.7], [3.0, 7.45, 4.8], [2.22, 1.92, 5.8], [0.77, 8.33, 1.59], [12.0, 7.03, 7.23], [10.49, 9.64, 13.33], [4.21, 12.66, 13.52], [1.0, 12.4, 0.73], [5.05, 4.49, 5.64], [8.36, 6.66, 5.79], [13.34, 2.88, 14.03], [12.54, 4.09, 10.23], [11.7, 10.65, 4.45], [1.3, 5.66, 8.34], [13.62, 1.3, 7.64], [4.75, 8.62, 14.24], [9.73, 4.1, 13.49], [6.75, 5.41, 9.05], [11.38, 3.32, 2.64], [6.3, 5.62, 12.75], [13.38, 11.74, 7.39], [8.38, 2.88, 6.51], [11.2, 9.75, 9.84], [1.28, 3.91, 2.41], [2.07, 13.82, 8.89], [0.71, 9.58, 9.81], [10.59, 14.06, 9.46], [7.91, 12.09, 3.39], [9.54, 14.08, 13.35], [7.54, 8.68, 10.68], [5.99, 8.26, 3.52], [6.77, 13.57, 10.88], [4.03, 7.15, 10.57], [7.53, 11.1, 14.24], [8.11, 1.49, 2.57], [9.29, 11.89, 7.16], [6.02, 8.9, 7.64], [4.5, 4.82, 1.72], [1.07, 5.55, 12.03], [5.39, 12.71, 7.2], [13.01, 12.25, 12.24], [1.01, 1.55, 11.45], [14.13, 13.77, 3.89], [4.94, 2.11, 8.78], [11.72, 6.76, 0.66], [13.85, 8.49, 12.78]]}}, "density": {"method": "The volume that VASP's r²SCAN+rVV10 gave after the learned potential's quench.", "known_error": "It was about 4% under the measured density in 32 chalcogenide glasses and films.", "g_per_cm3": 5.2}, "thermal_conductivity": {"method": "Calculated by the harmonic theory of Allen and Feldman, in r²SCAN+rVV10 without spin, by our plane-wave PAW DFT code. That relaxed the cell's atoms again at its volume, to 0.003 eV/Å, and found its force constants by perturbation theory, at 300 eV and Γ. They were interpolated to 4×4×4 wavevectors, with the long-ranged forces of the Born charges. A mode's diffusivity sums its couplings to the others by the heat flux, and we gave that sum's delta function a Gaussian's standard deviation of 0.35 meV, which is four spacings of the lower half of the modes. The modes have Bose–Einstein statistics, and the structure is frozen at every temperature. Anharmonicity, the long free paths of sound waves, any electrons' heat and a film's interfaces are left out.", "known_error": "It usually reads low, and it failed its check on changes. For about 35 chalcogenide glasses and films at room temperature, it gave a median of about 0.75 of the measured value, and 0.6 to 1.15 for eight in ten. Most bulk selenides read about 0.7, as did Ge₂Sb₂Te₅, the best-measured film, while one laboratory's films and two Te-rich glasses mostly read high. It followed the changes among bulk Ge–Ga–Se glasses, but among like tellurides it did worse than assuming none. Other temperatures are unchecked, and many such glasses soften or crystallise below 600 K.", "at_300_k_w_per_m_k": 0.156, "along_x_y_and_z_at_300_k_w_per_m_k": [0.171, 0.136, 0.16], "by_temperature_w_per_m_k": {"100 K": 0.142, "150 K": 0.15, "200 K": 0.153, "250 K": 0.155, "300 K": 0.156, "400 K": 0.156, "500 K": 0.157, "600 K": 0.157}}, "dielectric_response": {"method": "Perturbation theory in r²SCAN+rVV10 by our DFT code, on one shifted k-point, with the ions' part from the harmonic modes at Γ. One soft mode can dominate that part in a cell.", "known_error": "These weren't checked against measurements, and defect levels in a quenched cell's gap can inflate them. In 99 chalcogenide cells the electronic constant was a median 6% above that of a method in VASP, and the static one 9%. In this cell, the program warned that the k-points may be too few for this response.", "electronic_dielectric_constant": 13.2, "static_dielectric_constant": 21.8, "mean_born_charges_e": {"Ge": 2.01, "Sb": 1.83, "Se": -1.97}}, "run_times": ["r²SCAN+rVV10 relaxation, perturbation theory with a field and Allen–Feldman sums in our DFT code (100 atoms): 1,474 s on 16 vCPUs (AMD EPYC)."]}